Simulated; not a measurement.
{"formula": "HfNb2C3", "space_group": "Immm", "property": "electric field gradients and quadrupole couplings", "method": {"name": "r²SCAN", "program": "dft", "known_error": "In our tests on 74 crystals, 83 quadrupole couplings of various elements lay typically 10% from the measured ones, and within 25% four times in five, though small ones can be far off."}, "notes": ["The gradients are for atoms at rest. Vzz is the tensor's principal value of largest size. A coupling is the size of eQVzz/h, for the isotope's tabulated quadrupole moment Q (Stone, IAEA, INDC(NDS)-0833, 2021). A site's number counts its element's sites in the structure's order.", "Spin–orbit coupling is left out, which can move the gradients at and beside Hf. In our tests it moved some heavy elements' by next to nothing, and Bi's in Bi₂Se₃ by over half."], "caution": "Some of these results are doubtful; see the notes after them.", "structure": {"cell": {"a": 3.204, "b": 4.529, "c": 9.607}, "sites": [["Hf", "2a", 0, 0, 0], ["Nb", "4i", 0, 0, 0.3348], ["C", "2d", 0.5, 0, 0.5], ["C", "4j", 0.5, 0, 0.1687]], "relaxed_in": "r²SCAN", "starting_structure": "a calculated one from the Alexandria database"}, "values": {"sites": {"Hf": {"Vzz_1e21_V_per_m2": 4.09, "asymmetry": 0.69, "isotope": "177Hf", "quadrupole_coupling_size_MHz": 333, "highest_NQR_line_MHz": 67.7}, "Nb": {"Vzz_1e21_V_per_m2": -0.79, "asymmetry": 0.17, "Vzz_axis": "along c", "isotope": "93Nb", "quadrupole_coupling_size_MHz": 6.12, "highest_NQR_line_MHz": 1.02}, "C1": {"Vzz_1e21_V_per_m2": -0.38, "asymmetry": 0.32}, "C2": {"Vzz_1e21_V_per_m2": 0.15, "asymmetry": 0.23}}}, "ground_state": {"method": "r²SCAN", "program": "dft", "energy_above_hull_meV_per_atom": 3, "magnetic_order": "none"}, "notes_on_the_results": {"notes": ["By Löwdin's projections, Nb's d orbitals hold 3.87 electrons, and dxy + dx²−y² − (dxz + dyz)/2 − dz² is −0.02, with z along the axis of Vzz. These counts move charge from anions to cations, so they compare only between sites with like neighbours, and to about 0.03 electron. A positive imbalance makes Vzz more positive, but uneven p orbitals, which aren't counted, often outweigh it.", "At Hf, C1 and C2, a coarser mesh of k-points may change the gradient by up to a quarter, or by 0.04 × 10²¹ V/m² where it is small."]}, "run_times": {"this_property": ["r²SCAN single point with electric field gradients (6 atoms, 6,000 k-points): 13 s on 16 vCPUs (AMD EPYC).", "r²SCAN single point with electric field gradients (6 atoms, 2,880 k-points): 21 s on 4 vCPUs (AMD EPYC).", "r²SCAN single point (6 atoms, 1,125 k-points): 13 s on 4 vCPUs (AMD EPYC).", "Together these used 5.7 vCPU-minutes."]}}